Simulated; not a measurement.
{"formula": "Y3Rh2Si3", "space_group": "Cmcm", "property": "dilute substitutional solute", "of": {"solute": "As"}, "method": {"name": "r²SCAN supercell, relaxed in a fixed cell and corrected for its strain", "program": "dft", "known_error": "In pure non-magnetic metals, plain r²SCAN missed 22 measured heats of solution by 0.13 eV on average and up to 0.5, 32 changes of volume by 0.6 Å³ and up to 3.8, with transition metals' the worst, and 18 bindings with a vacancy by 0.07 eV and up to 0.2, and all three heats at saturation were 0.3 to 0.7 eV too high; no compound was checked."}, "notes": ["One atom of As took the place of one of Si or Rh or Y in a supercell of 80 atoms that repeats every 10.7 Å, and the atoms were relaxed in the fixed cell. Each of five unlike sites was calculated.", "An element's sites are numbered in the order in which the structure lists them."], "caution": "Some of these results are doubtful; see the notes after them.", "values": {"replaces": "Si", "site": ["Si", "4c", 0, 0.8361, 0.25], "heat_of_solution_from_its_element_eV": -2.44, "chemical_potential_of_the_replaced_atom_for_that_heat_from_its_element_eV": -1.31, "heat_of_solution_at_saturation_eV": 0.66, "change_of_volume_Å3_per_solute_atom": 0.4}, "structure": {"cell": {"a": 4.177, "b": 10.655, "c": 13.749}, "sites": [["Y", "4c", 0, 0.1445, 0.25], ["Y", "8f", 0, 0.4203, 0.1136], ["Rh", "8f", 0, 0.2854, 0.5794], ["Si", "4c", 0, 0.8361, 0.25], ["Si", "8f", 0, 0.1117, 0.0396]], "relaxed_in": "r²SCAN", "starting_structure": "a calculated one from the Materials Project"}, "ground_state": {"method": "r²SCAN", "program": "dft", "energy_above_hull_meV_per_atom": 5, "magnetic_order": "none"}, "notes_on_the_results": {"notes": ["Its heat of solution on Si1 is −2.44 eV, counted from black As (space group Cmce, not its usual form), so dissolving it gives off heat. That is for the growth of the host that favours the solute most, with a chemical potential, counted from the element at 0 K, of −1.31 eV for Si, in equilibrium with solid YRhSi from the Materials Project and solid Y₄Rh₄Si₃ (structure by analogy). The heat would be −1.74 eV on Si2, −0.03 eV on Rh, 1.49 eV on Y1 and 2.28 eV on Y2, in the growth that favours each. So those differences needn't be site preferences. The As prefers the site of Si1 to that of Rh by 2.41 eV where the host is grown poorest in Si, and the site of Si1 to that of Rh by 2.25 eV where it is poorest in Rh or Y. At saturation the heat on Si1 is 0.66 eV, with chemical potentials, counted from the elements at 0 K, of −2.93 eV for As and −1.15 eV for Si, in equilibrium with solid YRhSi from the Materials Project, solid Y₂RhSi₂ from the Materials Project and solid YAs from the Materials Project. The higher the heat at saturation, the less dissolves.", "With the As on Si1, relaxing moves the nearest atoms: 2 Rh by 0.07 Å outwards; 6 Y by 0.01 Å outwards on average. The As ends 0.09 Å off the site, and as nearest neighbours has 2 Rh at 2.79 Å and 7 Y at 2.94 to 3.21 Å. By the cell's stress and the host's bulk modulus, each atom of As would swell the crystal by 0.4 Å³, or 2% of a mean atom's volume. This state has no moments, and no run started with one on the solute.", "On Si2 the As would change the volume by +3.1 Å³, and has 3 Rh at 2.59 to 2.89 Å, 1 Si at 2.67 Å and 5 Y at 2.86 to 3.02 Å. On Rh it would change the volume by +4.5 Å³, ends 0.69 Å off the site, and has 3 Si at 2.54 to 2.62 Å and 3 Y at 2.85 to 2.94 Å. On Y1 it would change the volume by −1.8 Å³, ends 1.12 Å off the site, and has 1 Si at 2.44 Å and 2 Rh at 2.72 Å. On Y2 it would change the volume by −5.2 Å³, ends 0.81 Å off the site, and has 2 Si at 2.52 Å, 2 Rh at 2.92 Å and 2 Y at 2.96 to 3.02 Å.", "No site between the atoms was calculated. Each cell was relaxed again after the As had been pushed 0.3 Å off its place, so that no symmetry could hold it. That lowered the cell's energy by 0.76 eV for the lone As on Y1, and the results above are for that form. A lower form may still have been missed. Zero-point motion and the entropy of vibrations are left out."]}, "run_times": {"this_property": ["Choice of a supercell: 3 s on 16 vCPUs (AMD EPYC).", "r²SCAN single point, 15 runs: from 65 s (16 atoms, 600 k-points) to 5.4 min (80 atoms, 18 k-points, spin-polarised) on 16 vCPUs (AMD EPYC), summing to 45 min.", "r²SCAN relaxation in a fixed cell, 16 runs (80 atoms, 18 k-points): from 59 s (5 steps) to 2.8 min (9 steps) on 16 vCPUs (AMD EPYC), summing to 26 min.", "Together these used 19 vCPU-hours.", "Its runs, timed or not, include those on the perfect crystal, but not any shared ones behind its elements' energies and its competing phases."]}}